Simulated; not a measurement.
{"formula": "Ti2CrNi9", "space_group": "P4/mmm", "property": "orbital make-up of the electronic states", "method": {"name": "r²SCAN, with Löwdin's projections of the states", "program": "our DFT code", "known_error": "In our tests on 61 crystals, our DFT code and VASP agreed within 0.05 eV on a centre and 1 point on a share nine times in ten, but another choice of orbitals often changes a share by 10 to 60% of itself, and typically moves a centre by 0.1 eV, or by 0.3 for an early metal's d and 0.7 for a metal's p."}, "notes": ["Our DFT code projects the states on free atoms' orbitals, made orthogonal by Löwdin's method, and our own script averages over energy, so counts and shares are approximate.", "A shell's centre is the mean energy of the middle 80% of its filled states, over all its element's atoms, and its marks are the means around their 10% and 90% points. Its count includes its share of the bonds, so a formally empty shell has one too.", "Energies are from the Fermi level, and states are counted down to −12 eV, or −17 for Ti 3d and Cr 3d. A shell may have gaps between its marks, so its centre is a mean and needn't be a level. Weight in a distant band can pull a mark far out, and the centre too.", "Densities of states are of both spins, and are converged to about 5%, except beside narrow peaks and in dips. Those at the Fermi level are averaged over about 0.1 eV, so beside a steep edge they take in its tail.", "The rest of the states lies in shells that aren't named, such as most elements' outer s, or in no orbital, as between the atoms. Most metals' empty p shells aren't projected on, so their neighbours' counts and shares take in part of that weight.", "The remaining notes are on the crystal's structure and ground state.", "r²SCAN puts the magnetic metals Cr, Fe and Co too low in energy beside many of their compounds, so one that has been made can seem unstable, most of all where that element is among its competing phases.", "r²SCAN can give a metal moments that are too large, or that the real one lacks, and can choose the wrong order."], "structure": {"cell": {"a": 3.558, "c": 10.682}, "sites": [["Ti", "2g", 0, 0, 0.3313], ["Cr", "1a", 0, 0, 0], ["Ni", "1c", 0.5, 0.5, 0], ["Ni", "2e", 0, 0.5, 0.5], ["Ni", "2h", 0.5, 0.5, 0.333], ["Ni", "4i", 0, 0.5, 0.1654]], "relaxed_in": "r²SCAN", "starting_structure": "a calculated one from the Alexandria database"}, "values": {"filled_shells": {"Ti 3d": {"electrons_per_atom": 3.0, "centre_eV": -2.92, "lower_mark_eV": -4.8, "upper_mark_eV": -1.0}, "Cr 3d": {"electrons_per_atom": 5.1, "centre_eV": -2.37, "lower_mark_eV": -4.6, "upper_mark_eV": -0.3}, "Ni 3d": {"electrons_per_atom": 8.8, "centre_eV": -2.21, "lower_mark_eV": -3.9, "upper_mark_eV": -0.8}}, "states_at_the_fermi_level_per_eV_per_atom": 0.72, "mean_states_per_eV_per_atom_in_ranges_from_the_fermi_level": {"−1.5 to 0 eV": 1.53, "−0.3 to 0 eV": 0.71, "0 to 0.3 eV": 0.48, "0 to 1.5 eV": 0.96}, "shares_at_the_fermi_level_percent": {"Ni 3d": 52, "Cr 3d": 33, "Ti 3d": 7, "the rest": 7}, "states_at_the_fermi_level_per_eV_per_atom_of_its_element": {"Ti 3d": 0.32, "Cr 3d": 2.88, "Ni 3d": 0.5}}, "ground_state": {"method": "r²SCAN", "program": "our DFT code", "energy_above_hull_meV_per_atom": 28, "magnetic_order": "ferromagnetic"}, "notes_on_the_results": {"notes": ["Within 1.5 eV of the Fermi level the density of states, per eV and atom and averaged over about 0.1 eV, is highest (2.70) at −1.45 eV. Within 1.5 eV of the Fermi level it is lowest (0.21) at +0.55 eV."]}, "run_times": {"this_property": ["Our DFT code, r²SCAN single point with density of states (12 atoms, 400 k-points, 1,944-point k-mesh for the density of states, spin-polarised): 63 s on 16 vCPUs (AMD EPYC)."]}}